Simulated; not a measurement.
{"molecule": "BMe2(OMe)", "what": "How methoxydimethylborane ionises, takes up an electron and breaks into ions, in the gas", "formula": "C3H9BO", "ligands": {"Me": "methyl", "OMe": "methoxo"}, "about": "Each species is calculated as one molecule in vacuum, in its lowest form found. Molecules are chosen to fill series, and some have never been made.", "series": ["The ions of MMe2(OMe), in the gas", "The ions of B(OMe)X2, in the gas", "The ions of BMe2X, in the gas", "The ions of BMeₙ(OMe), in the gas", "The ions of BMe₃₋ₙ(OMe)ₙ, in the gas", "Ions by the loss of Me from MMe2(OMe), in the gas", "Ions by the loss of X from B(OMe)X2, in the gas", "Ions by the loss of Me from BMe2X, in the gas", "Ions by the loss of Me from BMe₃₋ₙ(OMe)ₙ, in the gas", "Ions by the loss of OMe from MMe2(OMe), in the gas", "Ions by the loss of OMe from B(OMe)X2, in the gas", "Ions by the loss of X from BMe2X, in the gas", "Ions by the loss of OMe from BMeₙ(OMe), in the gas", "Ions by the loss of OMe from BMe₃₋ₙ(OMe)ₙ, in the gas"], "method": {"program": "PySCF 2.15.1, with density fitting. Our own code converges most of its orbitals, by direct minimisation, moves the atoms, and does some of its sums in a faster order.", "structures": "Relaxed in ωB97X-D3(BJ) and def2-TZVP (def2-SVP on C and H past 12 atoms), with core potentials beyond Kr, and with diffuse s and p functions for an anion. Differences of its forces gave the harmonic vibrations. Hirshfeld's charges and spins rest on spherical, spin-restricted Hartree–Fock atoms in their ground configurations, with fractional fillings.", "search": "A neutral's shapes, conformers and spins were searched with the learned potential OrbMol-v2, and then with DFT. Each ion was relaxed in its likely spins, first in def2-SVP, from the neutral's structure, from forms that the potential proposed and, with up to 8 atoms, from stretched and bent ones. It's the lowest form that any start reached, even if its bonds changed. Other isomers weren't searched for, and may lie lower.", "energies": "Differences of single points on those structures, with all electrons and scalar relativity (X2C), in x2c-TZVPPall with diffuse s, p and d functions (on H, x2c-TZVPall with a diffuse s). Each electronic state is the lowest found in ωB97X-D3(BJ), and the other methods start from it. Open shells are unrestricted, and so is a singlet where that was found to lower it. The main method is ωB97M-V, whose VV10 term is added after convergence, and B2GP-PLYP is a double hybrid. Each species has the spin that is lowest in ωB97M-V, unless all three other functionals put another lower. PBE0, and r²SCAN more so, tend to spread a hole or an extra electron too widely, which makes such ions too stable. An anion counts only if it holds its electron, in ωB97M-V and at its own structure, since the energy of one that doesn't depends on the basis.", "CCSD(T)": "On BHandHLYP's determinant of the same state, in x2c-QZVPPall with diffuse s to f functions (on H, x2c-TZVPPall with diffuse s and p). The empty orbitals are cut to the natural ones with fillings over about 10⁻⁴, and MP2 adds the rest. The valence is correlated, with the outer core of groups 1 to 12 and the filled d shell of groups 13 and 14. It isn't extrapolated to a complete basis.", "shared_terms": "Every method's value includes the same spin–orbit shift, from two-component X2C with Boettger's screening, in a split-valence basis, with 30% exact and 70% non-collinear Slater exchange, whose spin part is scaled where a transition metal's spin would otherwise change. In tests that scaling itself lowered a state by up to 0.14 eV (2% of an ionisation energy), and which states had it isn't recorded. The shift can also miss much of a degenerate level's lowering, which matters most in small radicals of heavy metals. Adiabatic values and thresholds are for 0 K, with the same unscaled zero-point energies. Vertical ones have none. An affinity is positive where the anion lies below the neutral.", "neutrals_whose_search_was_refined_in_PBE0-D3(BJ)_in_dft": ["BMe2(OMe)", "BMe(OMe)", "CH3", "BMe2", "OCH3"]}, "checks_against_measurements": ["On 58 measured vertical ionisation energies of main-group molecules (all closed-shell, and mostly halides, hydrides and organics), ωB97M-V is off by a mean of 0.14 eV (1.3%), which passes the limit of 3% that was set beforehand, as do its trends. It had no case like this one, so this counts as unchecked.", "On 34 measured adiabatic ionisation energies of main-group molecules (mostly small hydrides, halides and alkyls, and none of Ga, In, Sn or Zn), ωB97M-V is off by a mean of 0.16 eV (1.6%), which passes the limit of 3% that was set beforehand, as do its trends. It had no case like this one, so this counts as unchecked.", "On 16 measured thresholds of dissociative ionisation (of halomethanes, three hydrides and three carbonyls), ωB97M-V is off by a mean of 0.25 eV (2.1%), which passes the limit of 3% that was set beforehand, as do its trends. It had no case like this one, so this counts as unchecked.", "Vertical affinities and the other thresholds have no check of their own."], "check_of_the_search": "120 of these molecules, of up to 25 atoms, were drawn at random and calculated again from other starts, with twice the search. Of 63 main-group ones, 59 kept their ionisation energies and adiabatic affinity within 0.05 eV (about 0.5% of an ionisation energy), and in 1 a value changed by over 0.2 eV or only one search found the ion. Of 57 with a transition metal, 54 kept their ionisation energies and adiabatic affinity within 0.05 eV (about 0.5% of an ionisation energy), and in none a value changed by over 0.2 eV or only one search found the ion.", "check_in_a_second_code": "Psi4 1.11 repeated ωB97M-V's single points for 56 small molecules drawn at random, from its own first guess and with no search for the electronic state. Of 99 adiabatic ionisation energies and affinities, 88 agree within 0.02 eV (about 0.2% of an ionisation energy, or 1% of an affinity), and 9 differ by over 0.1 eV. In 8 of those Psi4's total energies are the higher, as they would be if it stopped in a higher state. The median difference is 0.3 meV. ", "ionisation": {"vertical_ionisation_energy": {"eV": {"ωB97M-V": 10.4, "PBE0-D3(BJ)": 10.15, "r²SCAN-D4": 9.92, "B2GP-PLYP-D3(BJ)": 10.37, "CCSD(T)": 10.58}, "agreement": "They agree on its sign, and span 0.66 eV (6% of ωB97M-V's).", "of_which_eV": {"spin–orbit": 0.0}}, "adiabatic_ionisation_energy": {"eV": {"ωB97M-V": 9.58, "PBE0-D3(BJ)": 9.39, "r²SCAN-D4": 9.23, "B2GP-PLYP-D3(BJ)": 9.54, "CCSD(T)": 9.71}, "agreement": "They agree on its sign, and span 0.48 eV (5% of ωB97M-V's).", "of_which_eV": {"zero-point": -0.09, "spin–orbit": 0.0}}, "the_ion's_relaxation_from_the_neutral's_structure_in_ωB97M-V_eV": -0.73, "the_orbital_that_is_emptied_in_ωB97M-V": {"percent_on": {"C 2p": 49, "O 2p": 26, "B 2p": 9, "H 1s": 8}, "rms_radius_Å": 1.8, "without_that_electron_it_is_a": "doublet"}}, "attachment": {"notes": ["At the neutral's structure, BMe2(OMe)⁻ isn't bound in these calculations, so no vertical affinity is given.", "No form of BMe2(OMe)⁻ was found that holds its electron and lies less than 1 eV above BMe2(OMe), in ωB97X-D3(BJ) and without zero-point energy."]}, "breaking": {"a_threshold_is": "The least energy that an electron has to bring, for two parts at rest in their lowest forms. An ion can appear later than that, since no barrier or rate of breaking is calculated, and attachment happens only at the molecule's resonances, which aren't calculated either. A negative threshold means that the step gives out energy. To break a bond into neutrals or an ion pair, an electron usually has to excite the molecule first, which can take several eV more than the energy given. Only the breaks that are listed were calculated, and another, such as one within a ligand or the loss of H2 or HX, may need less.", "breaks": [{"parts": [{"species": "BMe(OMe)", "name": "methoxo(methyl)boron", "spins": {"BMe(OMe)": "doublet", "BMe(OMe)⁺": "singlet", "BMe(OMe)⁻": "singlet"}, "in_ωB97M-V_eV": {"adiabatic ionisation energy": 5.57, "adiabatic electron affinity": 0.2}}, {"species": "CH3", "name": "methyl radical", "spins": {"CH3": "doublet", "CH3⁺": "singlet", "CH3⁻": "singlet"}, "in_ωB97M-V_eV": {"adiabatic ionisation energy": 9.74, "adiabatic electron affinity": 0.05}}], "thresholds": [{"bond dissociation energy at 0 K": "BMe2(OMe) → BMe(OMe) + CH3", "eV": {"ωB97M-V": 4.44, "r²SCAN-D4": 4.03, "B2GP-PLYP-D3(BJ)": 4.26, "CCSD(T)": 4.35}, "of_which_eV": {"zero-point": -0.25, "spin–orbit": 0.0}}, {"dissociative ionisation": "e⁻ + BMe2(OMe) → BMe(OMe)⁺ + CH3 + 2 e⁻", "eV": {"ωB97M-V": 10.01, "PBE0-D3(BJ)": 10.04, "r²SCAN-D4": 9.89, "B2GP-PLYP-D3(BJ)": 9.9, "CCSD(T)": 10.08}, "agreement": "They agree on its sign, and span 0.19 eV (2% of ωB97M-V's).", "of_which_eV": {"zero-point": -0.23, "spin–orbit": 0.0}, "dissociation_energy_of_BMe2(OMe)⁺_into_these_in_ωB97M-V_eV": 0.43}, {"dissociative ionisation": "e⁻ + BMe2(OMe) → BMe(OMe) + CH3⁺ + 2 e⁻", "eV": {"ωB97M-V": 14.17, "PBE0-D3(BJ)": 14.23, "r²SCAN-D4": 14.18, "B2GP-PLYP-D3(BJ)": 14.03, "CCSD(T)": 14.15}, "agreement": "They agree on its sign, and span 0.20 eV (1% of ωB97M-V's).", "of_which_eV": {"zero-point": -0.21, "spin–orbit": 0.0}, "dissociation_energy_of_BMe2(OMe)⁺_into_these_in_ωB97M-V_eV": 4.6}, {"dissociative attachment": "e⁻ + BMe2(OMe) → BMe(OMe)⁻ + CH3", "of_which_eV": {"zero-point": -0.31, "spin–orbit": 0.0}}, {"dissociative attachment": "e⁻ + BMe2(OMe) → BMe(OMe) + CH3⁻", "eV": {"ωB97M-V": 4.39, "PBE0-D3(BJ)": 4.31, "r²SCAN-D4": 4.16, "B2GP-PLYP-D3(BJ)": 4.31, "CCSD(T)": 4.29}, "agreement": "They agree on its sign, and span 0.23 eV (5% of ωB97M-V's).", "of_which_eV": {"zero-point": -0.28, "spin–orbit": 0.0}}, {"ion pair": "e⁻ + BMe2(OMe) → BMe(OMe)⁺ + CH3⁻ + e⁻", "eV": {"ωB97M-V": 9.96, "PBE0-D3(BJ)": 10.11, "r²SCAN-D4": 10.02, "B2GP-PLYP-D3(BJ)": 9.95, "CCSD(T)": 10.02}, "agreement": "They agree on its sign, and span 0.16 eV (2% of ωB97M-V's).", "of_which_eV": {"zero-point": -0.26, "spin–orbit": 0.0}}]}, {"parts": [{"species": "BMe2", "name": "dimethylboron", "spins": {"BMe2": "doublet", "BMe2⁺": "singlet", "BMe2⁻": "singlet"}, "in_ωB97M-V_eV": {"adiabatic ionisation energy": 5.87, "adiabatic electron affinity": 0.06}}, {"species": "OCH3", "name": "methoxy radical", "spins": {"OCH3": "doublet", "OCH3⁺": "singlet", "OCH3⁻": "singlet"}, "in_ωB97M-V_eV": {"adiabatic ionisation energy, to OCH3⁺ (rearranged)": 7.17, "adiabatic electron affinity": 1.46}, "notes": ["OCH3⁺ has 1 stretched or broken C–H bond (1.89 Å) and 1 new O–H contact at a bonding distance (0.98 Å).", "In the search's def2-SVP, the lowest form with the neutral's bonds is a triplet 3.5 eV higher, which may not be a minimum."]}], "thresholds": [{"bond dissociation energy at 0 K": "BMe2(OMe) → BMe2 + OCH3", "eV": {"ωB97M-V": 5.86, "PBE0-D3(BJ)": 5.59, "r²SCAN-D4": 5.47, "B2GP-PLYP-D3(BJ)": 5.81, "CCSD(T)": 5.9}, "agreement": "They agree on its sign, and span 0.43 eV (7% of ωB97M-V's).", "of_which_eV": {"zero-point": -0.27, "spin–orbit": 0.0}}, {"dissociative ionisation": "e⁻ + BMe2(OMe) → BMe2⁺ + OCH3 + 2 e⁻", "eV": {"ωB97M-V": 11.72, "PBE0-D3(BJ)": 11.66, "r²SCAN-D4": 11.58, "B2GP-PLYP-D3(BJ)": 11.8, "CCSD(T)": 11.97}, "agreement": "They agree on its sign, and span 0.39 eV (3% of ωB97M-V's).", "of_which_eV": {"zero-point": -0.27, "spin–orbit": 0.0}, "dissociation_energy_of_BMe2(OMe)⁺_into_these_in_ωB97M-V_eV": 2.15}, {"dissociative ionisation": "e⁻ + BMe2(OMe) → BMe2 + OCH3⁺ (rearranged) + 2 e⁻", "eV": {"ωB97M-V": 13.03, "PBE0-D3(BJ)": 12.95, "r²SCAN-D4": 12.91, "B2GP-PLYP-D3(BJ)": 12.98, "CCSD(T)": 13.04}, "agreement": "They agree on its sign, and span 0.13 eV (1% of ωB97M-V's).", "of_which_eV": {"zero-point": -0.16, "spin–orbit": 0.0}, "dissociation_energy_of_BMe2(OMe)⁺_into_these_in_ωB97M-V_eV": 3.46}, {"dissociative attachment": "e⁻ + BMe2(OMe) → BMe2⁻ + OCH3", "eV": {"ωB97M-V": 5.8, "PBE0-D3(BJ)": 5.7, "r²SCAN-D4": 5.63, "B2GP-PLYP-D3(BJ)": 5.85, "CCSD(T)": 5.74}, "agreement": "They agree on its sign, and span 0.22 eV (4% of ωB97M-V's).", "of_which_eV": {"zero-point": -0.32, "spin–orbit": 0.0}}, {"dissociative attachment": "e⁻ + BMe2(OMe) → BMe2 + OCH3⁻", "eV": {"ωB97M-V": 4.39, "PBE0-D3(BJ)": 4.21, "r²SCAN-D4": 4.09, "B2GP-PLYP-D3(BJ)": 4.31, "CCSD(T)": 4.36}, "agreement": "They agree on its sign, and span 0.30 eV (7% of ωB97M-V's).", "of_which_eV": {"zero-point": -0.3, "spin–orbit": 0.0}}, {"ion pair": "e⁻ + BMe2(OMe) → BMe2⁺ + OCH3⁻ + e⁻", "eV": {"ωB97M-V": 10.26, "PBE0-D3(BJ)": 10.29, "r²SCAN-D4": 10.2, "B2GP-PLYP-D3(BJ)": 10.3, "CCSD(T)": 10.43}, "agreement": "They agree on its sign, and span 0.23 eV (2% of ωB97M-V's).", "of_which_eV": {"zero-point": -0.3, "spin–orbit": 0.0}}]}], "notes": ["In ωB97M-V the lowest dissociative ionisation here is e⁻ + BMe2(OMe) → BMe(OMe)⁺ + CH3 + 2 e⁻, at 10.01 eV. It's the lowest in the other methods too.", "It's the lowest in the other methods too."]}, "structures": [{"species": "BMe2(OMe)", "spin": "singlet", "in_ωB97X-D3(BJ)": {"parts": [{"part": "B", "count": 1, "Hirshfeld_charge_e": 0.22}, {"part": "Me", "count": 2, "distances_Å": {"B–C": 1.576}, "Hirshfeld_charge_e": -0.07}, {"part": "OMe", "count": 1, "distances_Å": {"B–O": 1.367}, "Hirshfeld_charge_e": -0.08}], "angles_degrees": {"C–B–C": [122], "C–B–O": [117, 121]}, "zero_point_energy_eV": 3.29, "atoms_Å": "B 0.000 0.000 0.000; C 0.974 -0.677 1.037; H 1.807 0.005 1.283; H 0.448 -0.857 1.991; H 1.394 -1.631 0.684; C -0.711 1.387 0.284; H -0.420 2.140 -0.470; H -0.468 1.795 1.276; H -1.809 1.299 0.214; C -1.064 -0.163 -2.183; O -0.207 -0.670 -1.173; H -1.047 -0.868 -3.027; H -2.101 -0.072 -1.821; H -0.727 0.824 -2.539"}}, {"species": "BMe2(OMe)⁺", "spin": "doublet", "⟨S²⟩_in_ωB97M-V": 0.75, "starts_relaxed": {"by the learned potential": 22, "by DFT": 2}, "in_ωB97X-D3(BJ)": {"parts": [{"part": "B", "count": 1, "Hirshfeld_charge_e": 0.34, "Hirshfeld_spin": 0.15}, {"part": "Me", "count": 1, "distances_Å": {"B–C": 1.593}, "Hirshfeld_charge_e": 0.19, "Hirshfeld_spin": 0.23}, {"part": "Me", "count": 1, "distances_Å": {"B–C": 1.736}, "Hirshfeld_charge_e": 0.28, "Hirshfeld_spin": 0.46}, {"part": "OMe", "count": 1, "distances_Å": {"B–O": 1.278}, "Hirshfeld_charge_e": 0.19, "Hirshfeld_spin": 0.17}], "angles_degrees": {"C–B–C": [107], "C–B–O": [120, 133]}, "zero_point_energy_eV": 3.202, "atoms_Å": "B 0.000 0.000 0.000; C -1.580 -0.171 -0.114; H -1.881 -1.180 0.201; H -1.918 0.011 -1.144; H -1.976 0.596 0.575; C 0.724 -1.162 -1.068; H -0.021 -1.761 -1.597; H 1.300 -0.486 -1.720; H 1.325 -1.734 -0.342; C 2.127 1.093 0.929; O 0.739 0.782 0.690; H 2.317 0.951 2.000; H 2.285 2.140 0.642; H 2.756 0.422 0.327"}}], "run_times": ["ωB97X-D3(BJ) relaxations of a neutral species, with its vibrations, and its single points in four functionals and with spin–orbit coupling, and its ions at that structure, its Hartree–Fock orbitals and its dipole in small fields, in PySCF, 5 runs (4 to 14 atoms): 35 to 554 s each on 4 vCPUs (AMD EPYC).", "CCSD(T) in a quadruple-zeta basis, in PySCF, 6 runs (10 to 14 atoms): 59 to 559 s each on 8 vCPUs (AMD EPYC, Intel Xeon).", "search over the ions' shapes, conformers and spins, with the learned potential OrbMol-v2, 5 runs (4 to 14 atoms): 24 to 76 s each on 4 vCPUs (AMD EPYC).", "ωB97X-D3(BJ) relaxations of a cation, with its vibrations, and its single points in four functionals and with spin–orbit coupling, in PySCF, 5 runs (4 to 14 atoms): 17 to 497 s each on 4 vCPUs (AMD EPYC).", "ωB97X-D3(BJ) relaxations of an anion, in PySCF (14 atoms): 103 s on 4 vCPUs (AMD EPYC).", "ωB97X-D3(BJ) relaxations of an anion, with its vibrations, and its single points in four functionals and with spin–orbit coupling, in PySCF, 4 runs (4 to 10 atoms): 29 to 416 s each on 4 vCPUs (AMD EPYC).", "CCSD(T) in a quadruple-zeta basis, in PySCF, 9 runs (4 to 9 atoms): 9 to 128 s each on 4 vCPUs (AMD EPYC, Intel Xeon)."]}